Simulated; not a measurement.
{"formula": "Cu2NiF6", "space_group": "C2/c", "property": "magnetic ground state among collinear orders", "method": {"name": "r²SCAN+U (U = 2.4 eV on Ni)", "program": "dft", "known_error": "On oxides and halides with a U in our tests, it told rightly whether a magnet has a net moment or is an antiferromagnet in 158 of 184, missed measured ordered moments by 0.3 μB on average, and gave an order to 10 of 11 that really have none. Its competing phases and elements may have used any of our builds. Put on one zero, their energies agreed within 0.13 meV per atom in nine of ten, but about one magnetic run in fifty ended in another state."}, "notes": ["The moments are spins alone, and a site's is that within a sphere whose radius is about 0.4 of its atom's shortest bond.", "A label such as F2 counts that element's sites, in the structure's order."], "caution": "Some of these results are doubtful; see the notes after them.", "values": {"magnetic_order": "antiferromagnetic", "kind_of_order_is_decided_in_this_method": true, "net_moment_μB_per_formula_unit": 0.0, "site_moments_μB": {"Cu": [0.74, -0.74], "Ni": [1.73, -1.73], "F2": [0.04, -0.04], "F3": [0.03, -0.03]}, "list_of_orders": [{"order": "the ground state's order (spins opposed in all of the Cu–Cu pairs at 3.03 Å, all of the Cu–Ni pairs at 3.49 Å, all at 3.53 Å and none at 3.66 Å)", "energy_meV_per_magnetic_atom": -25}, {"order": "spins opposed in all of the Cu–Cu pairs at 3.03 Å, all of the Cu–Ni pairs at 3.49 Å, none at 3.53 Å and all at 3.66 Å", "energy_meV_per_magnetic_atom": -24}, {"order": "spins opposed in half of the Cu–Cu pairs at 3.03 Å, all of the Cu–Ni pairs at 3.49 Å, all at 3.53 Å and half at 3.66 Å", "energy_meV_per_magnetic_atom": -23}, {"order": "Cu opposed to Ni (spins opposed in none of the Cu–Cu pairs at 3.03 Å, all of the Cu–Ni pairs at 3.49 Å, all at 3.53 Å and all at 3.66 Å)", "energy_meV_per_magnetic_atom": -21}, {"order": "parallel spins", "energy_meV_per_magnetic_atom": 0}]}, "structure": {"cell": {"a": 8.73, "b": 10.063, "c": 5.016, "beta": 110.04}, "sites": [["Cu", "8f", 0.1385, 0.0994, 0.1148], ["Ni", "4e", 0, 0.4112, 0.25], ["F", "8f", 0.0978, 0.0886, 0.5715], ["F", "8f", 0.1368, 0.4388, 0.6632], ["F", "8f", 0.1368, 0.2808, 0.1482]], "relaxed_in": "r²SCAN+U (U = 2.4 eV on Ni)", "starting_structure": "a calculated one from the Alexandria database"}, "ground_state": {"method": "r²SCAN+U", "program": "dft", "energy_above_hull_meV_per_atom": 87}, "notes_on_the_results": {"notes": ["By their coarse meshes of k-points, the list's energies can be several meV off.", "Spins are opposed in all of the Cu–Cu pairs at 3.04 Å and in all of the Ni–Ni pairs at 3.08 Å. The spins form alternating (010) layers, 1.9 to 3.1 Å apart.", "This is the lowest state found from 23 collinear starts. The list's distances and energies, per Cu or Ni atom, are from rougher runs with fewer k-points, on the structure relaxed from parallel spins. With the two compared states relaxed and with the full k-points, this state lies 27 meV per Cu or Ni atom below parallel spins. The list leaves out further states, from −22 up.", "The crystal has moments on Cu, which has no U, and in our tests on such compounds the gap in r²SCAN+U was typically a third of HSE06's."]}}